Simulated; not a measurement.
{"formula": "Y2AlSn", "space_group": "Amm2", "property": "orbital make-up of the electronic states", "method": {"name": "r²SCAN, with Löwdin's projections of the states", "program": "our DFT code", "known_error": "In our tests on 61 crystals, our DFT code and VASP agreed within 0.05 eV on a centre and 1 point on a share nine times in ten, but another choice of orbitals often changes a share by 10 to 60% of itself, and typically moves a centre by 0.1 eV, or by 0.3 for an early metal's d and 0.7 for a metal's p."}, "notes": ["Our DFT code projects the states on free atoms' orbitals, made orthogonal by Löwdin's method, and our own script averages over energy, so counts and shares are approximate.", "A shell's centre is the mean energy of the middle 80% of its filled states, over all its element's atoms, and its marks are the means around their 10% and 90% points. Its count includes its share of the bonds, so a formally empty shell has one too.", "Energies are from the Fermi level, and states are counted down to −17 eV. A shell may have gaps between its marks, so its centre is a mean and needn't be a level. Weight in a distant band can pull a mark far out, and the centre too.", "Densities of states are of both spins, and are converged to about 5%, except beside narrow peaks and in dips. Those at the Fermi level are averaged over about 0.1 eV, so beside a steep edge they take in its tail.", "The rest of the states lies in shells that aren't named, such as most elements' outer s, or in no orbital, as between the atoms. Most metals' empty p shells aren't projected on, so their neighbours' counts and shares take in part of that weight.", "The d shell of Y is wide enough to take in part of the neighbours' states, so its weight in the filled states and at the Fermi level can be too high.", "These states are calculated without spin–orbit coupling, which would split Sn 5p."], "values": {"filled_shells": {"Y 4d": {"electrons_per_atom": 2.0, "centre_eV": -1.59, "lower_mark_eV": -5.3, "upper_mark_eV": -0.2}, "Al 3p": {"electrons_per_atom": 2.4, "centre_eV": -1.99, "lower_mark_eV": -6.1, "upper_mark_eV": -0.6}, "Sn 5s": {"electrons_per_atom": 1.3, "centre_eV": -7.75, "lower_mark_eV": -8.8, "upper_mark_eV": -4.2}, "Sn 5p": {"electrons_per_atom": 3.1, "centre_eV": -2.44, "lower_mark_eV": -5.0, "upper_mark_eV": -1.1}}, "states_at_the_fermi_level_per_eV_per_atom": 0.64, "mean_states_per_eV_per_atom_in_ranges_from_the_fermi_level": {"−1.5 to 0 eV": 0.73, "−0.3 to 0 eV": 0.68, "0 to 0.3 eV": 0.58, "0 to 1.5 eV": 0.51}, "shares_at_the_fermi_level_percent": {"Y 4d": 76, "Al 3p": 12, "Sn 5p": 6, "the rest": 5}, "states_at_the_fermi_level_per_eV_per_atom_of_its_element": {"Y 4d": 0.97, "Al 3p": 0.31, "Sn 5s": 0.006, "Sn 5p": 0.16}}, "structure": {"cell": {"a": 4.19, "b": 4.491, "c": 11.213}, "sites": [["Y", "2a", 0, 0, 0], ["Y", "2b", 0.5, 0, 0.2784], ["Al", "2a", 0, 0, 0.7237], ["Sn", "2b", 0.5, 0, 0.562]], "relaxed_in": "r²SCAN", "starting_structure": "a calculated one from the Open Quantum Materials Database"}, "ground_state": {"method": "r²SCAN", "program": "our DFT code", "energy_above_hull_meV_per_atom": 54, "magnetic_order": "none"}, "notes_on_the_results": {"notes": ["Within 1.5 eV of the Fermi level the density of states, per eV and atom and averaged over about 0.1 eV, is highest (1.14) at −1.25 eV. It stays above half of that from −1.98 to −0.98 eV, which reaches beyond those 1.5 eV. Within 1.5 eV of the Fermi level it is lowest (0.33) at +1.45 eV."]}, "run_times": {"this_property": ["Our DFT code, r²SCAN single point with density of states (4 atoms, 9×9×9 k-mesh, 16×16×16 k-mesh for the density of states): 34 s on 16 vCPUs (Intel Xeon)."]}}